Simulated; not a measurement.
{"formula": "La6AuIn5", "space_group": "Immm", "property": "electric field gradients and quadrupole couplings", "method": {"name": "r²SCAN", "program": "dft", "known_error": "These runs use the DFT code's usual PAW data, as the ground state did."}, "notes": ["The gradients are for atoms at rest. Vzz is the tensor's principal value of largest size. A coupling is the size of eQVzz/h, for the isotope's tabulated quadrupole moment Q (Stone, IAEA, INDC(NDS)-0833, 2021). A site's number counts its element's sites in the structure's order.", "Spin–orbit coupling is left out, which can move the gradients at and beside Au and In. In our tests it moved some heavy elements' by next to nothing, and Bi's in Bi₂Se₃ by over half.", "The gradients are those of the magnetic state, whose order, uneven filling of the orbitals or slight distortion can give a site a gradient or an asymmetry that the structure's symmetry forbids. Where it makes a site's atoms differ, the largest is given. An NQR line leaves out the hyperfine field of that order, which would split it."], "caution": "Some of these results are doubtful; see the notes after them.", "structure": {"cell": {"a": 5.507, "b": 8.008, "c": 16.561}, "sites": [["La", "4g", 0, 0.2374, 0], ["La", "8l", 0, 0.2571, 0.339], ["Au", "2b", 0, 0.5, 0.5], ["In", "2c", 0.5, 0.5, 0], ["In", "4i", 0, 0, 0.1743], ["In", "4j", 0.5, 0, 0.3345]], "relaxed_in": "r²SCAN", "starting_structure": "a calculated one from the Alexandria database"}, "values": {"sites": {"La1": {"Vzz_1e21_V_per_m2": -1.05, "asymmetry": 0.53, "isotope": "139La", "quadrupole_coupling_size_MHz": 5.22, "highest_NQR_line_MHz": 1.09}, "La2": {"Vzz_1e21_V_per_m2": 1.69, "asymmetry": 0.92, "isotope": "139La", "quadrupole_coupling_size_MHz": 8.39, "highest_NQR_line_MHz": 1.63}, "Au": {"Vzz_1e21_V_per_m2": 2.52, "asymmetry": 0.27, "Vzz_axis": "along b", "isotope": "197Au", "quadrupole_coupling_size_MHz": 33.3, "highest_NQR_line_MHz": 16.9}, "In1": {"Vzz_1e21_V_per_m2": -8.45, "asymmetry": 0.47, "isotope": "115In", "quadrupole_coupling_size_MHz": 158, "highest_NQR_line_MHz": 25.8}, "In2": {"Vzz_1e21_V_per_m2": -2.16, "asymmetry": 0.71, "isotope": "115In", "quadrupole_coupling_size_MHz": 40.2, "highest_NQR_line_MHz": 6.43}, "In3": {"Vzz_1e21_V_per_m2": -2.77, "asymmetry": 0.2, "isotope": "115In", "quadrupole_coupling_size_MHz": 51.7, "highest_NQR_line_MHz": 8.6}}}, "ground_state": {"method": "r²SCAN", "program": "dft", "energy_above_hull_meV_per_atom": 52, "magnetic_order": "ferromagnetic", "kind_of_order_is_decided_in_this_method": false}, "notes_on_the_results": {"notes": ["At Au, a coarser mesh of k-points changes the gradient by 12%.", "By Löwdin's projections in the DFT code, Au's d orbitals hold 9.63 electrons, and dxy + dx²−y² − (dxz + dyz)/2 − dz² is −0.01, with z along the axis of Vzz. These counts move charge from anions to cations, so they compare only between sites with like neighbours, and to about 0.03 electron. A positive imbalance makes Vzz more positive, but uneven p orbitals, which aren't counted, often outweigh it.", "The gradient at Au is less sure than the known error says. Those of linear gold(I) were 11 to 38% too small, and those of square-planar gold(III) up to 1.9 mm/s off, most of all where the measured one is near zero.", "At La1, La2, In1, In2 and In3, a coarser mesh of k-points may change the gradient by up to a quarter, or by 0.04 × 10²¹ V/m² where it is small.", "Where the asymmetry is near 1, Vzz's sign and axis say little.", "The remaining notes are on the crystal's structure and ground state.", "The magnetic order is undecided, since the lowest states are too close to rank with confidence. DFT often gives a metal weak moments that the real one lacks, so this one's may not be real."]}, "run_times": {"this_property": ["r²SCAN single point with electric field gradients (12 atoms, 540 k-points, spin-polarised): 3.1 min on 16 vCPUs (Intel Xeon).", "r²SCAN single point with electric field gradients on a coarser k-mesh as a check (12 atoms, 243 k-points, spin-polarised): 5.9 min on 4 vCPUs (Intel Xeon).", "r²SCAN single point (12 atoms, 243 k-points, spin-polarised): 62 s on 16 vCPUs (AMD EPYC).", "Together these used 89 vCPU-minutes."]}}